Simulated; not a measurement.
{"formula": "ZrTiMn4", "space_group": "C2/m", "property": "magnetic ground state among collinear orders", "method": {"name": "r²SCAN", "program": "dft", "known_error": "On metals of V to Ni other than oxides and halides in our tests, it told rightly whether a magnet has a net moment or is an antiferromagnet in 82 of 96, made strong magnets' net moments 14% too large on average, and gave moments to 13 of 22 that have no magnetic order. Its competing phases and elements may have used any of our builds. Put on one zero, their energies agreed within 0.13 meV per atom in nine of ten, but about one magnetic run in fifty ended in another state."}, "notes": ["The moments are spins alone, and a site's is that within a sphere whose radius is about 0.4 of its atom's shortest bond.", "A label such as Mn1 counts that element's sites, in the structure's order.", "Plain r²SCAN's moments in the antiferromagnetic metals that we tested were about right where the measured ones are large, but 1 to 2 μB too high where those are about 2 μB or less. Plain r²SCAN also gives moments, small or large, to many metals that have no magnetic order.", "r²SCAN's large moments on Mn made several metals' volumes over 5% too large in our tests."], "caution": "Some of these results are doubtful; see the notes after them.", "values": {"magnetic_order": "antiferromagnetic", "kind_of_order_is_decided_in_this_method": true, "net_moment_μB_per_formula_unit": 0.0, "site_moments_μB": {"Zr": [0.24, -0.24], "Ti": [0.62, -0.62], "Mn1": [3.31, -3.31], "Mn2": [2.98, -2.98], "Mn4": [3.04, -3.04], "Mn3": [3.13, -3.13]}, "list_of_orders": [{"order": "the ground state's order (spins opposed in all of the Mn–Mn pairs at 2.45 Å, 2/3 at 2.57 Å, half at 2.63 Å and none at 4.14 Å)", "energy_meV_per_magnetic_atom": -29}, {"order": "spins opposed in all of the Mn–Mn pairs at 2.45 Å, none at 2.57 Å, half at 2.63 Å and none at 4.14 Å (1.1 μB on Ti)", "energy_meV_per_magnetic_atom": -24}, {"order": "spins opposed in all of the Mn–Mn pairs at 2.45 Å, none at 2.57 Å, none at 2.63 Å and none at 4.14 Å (1.1 μB on Ti)", "energy_meV_per_magnetic_atom": 0}, {"order": "spins opposed in 5/6 of the Mn–Mn pairs at 2.45 Å, 1/3 at 2.57 Å, 7/12 at 2.63 Å and 1/3 at 4.14 Å (0.8 μB on Ti)", "energy_meV_per_magnetic_atom": 15.8}]}, "structure": {"cell": {"a": 8.752, "b": 5.193, "c": 8.153, "beta": 90.05}, "sites": [["Zr", "4i", 0.3415, 0, 0.076], ["Ti", "4i", 0.3452, 0, 0.437], ["Mn", "2a", 0, 0, 0], ["Mn", "2c", 0, 0, 0.5], ["Mn", "4i", 0.1728, 0, 0.7419], ["Mn", "8j", 0.0884, 0.2535, 0.2586]], "relaxed_in": "r²SCAN", "starting_structure": "a calculated one from the Materials Project"}, "ground_state": {"method": "r²SCAN", "program": "dft", "energy_above_hull_meV_per_atom": 9}, "notes_on_the_results": {"notes": ["By their coarse meshes of k-points, the list's energies can be several meV off.", "The crystal's relaxation began in space group P-3m1 with 12 atoms in the primitive cell, and didn't keep that symmetry.", "Spins are opposed in all of the Mn3–Mn4 pairs at 2.45 Å and in all of the Mn2–Mn3 pairs at 2.48 Å.", "This is the lowest state found from 29 collinear starts. The list's distances and energies, per Mn, are from rougher runs with fewer k-points, on the structure relaxed from parallel spins. With the two compared states relaxed and with the full k-points, this state lies 81 meV per Mn below the state that parallel spins led to. Some spins of a parallel start turned over by themselves, so there is no relaxed parallel state to compare with. The list leaves out further states, from +21 up.", "By our own fit to the orders' energies, the couplings compete. So a non-collinear order, which this search leaves out, may be lower.", "This order ends lower than in the list, after a relaxation that strains the crystal by up to 2.7% and shifts atoms by up to 0.13 Å."]}}